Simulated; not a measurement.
{"formula": "CaBePF", "space_group": "P4/nmm", "property": "band gap under pressure", "method": {"name": "r²SCAN, from cells of slightly less and more volume with the shape and atoms relaxed, at 0 K", "program": "dft", "known_error": "In our tests of r²SCAN on nine mostly stiff crystals without moments, the gap's dE/d ln V was on average 1.0 eV from the measured one and its dE/dP 7 meV per GPa, though a soft crystal's error per GPa can be many times that."}, "notes": ["The remaining notes are on the crystal's structure and ground state.", "The gap in r²SCAN is typically 20 to 30% too narrow, by our tests."], "caution": "Some of these results are doubtful; see the notes after them.", "structure": {"origin_choice": 2, "cell": {"a": 3.708, "c": 8.479}, "sites": [["Ca", "2c", 0.25, 0.25, 0.3395], ["Be", "2a", 0.75, 0.25, 0], ["P", "2c", 0.25, 0.25, 0.8508], ["F", "2b", 0.75, 0.25, 0.5]], "relaxed_in": "r²SCAN", "starting_structure": "a calculated one from the Alexandria database"}, "values": {"gap_slope_with_pressure_meV_per_GPa": -8.3, "gap_slope_with_log_volume_eV": 0.66, "least_direct_gap_slope_with_log_volume_eV": 0.66, "hydrostatic_bulk_modulus_GPa": 79.7}, "ground_state": {"method": "r²SCAN", "program": "dft", "energy_above_hull_meV_per_atom": 0, "band_gap_eV": 1.71, "magnetic_order": "none"}, "notes_on_the_results": {"notes": ["With 2% less and more volume (steps of 0.02 in ln V), and the shape and atoms relaxed, the pressure changes by +1.66 and −1.53 GPa, which is a bulk modulus of 79.7 GPa. Each 1% of volume changes a by 0.29% and c by 0.42%.", "The r²SCAN gap changes by −14 meV when squeezed and by +13 meV when stretched, so dE/d ln V is 0.66 eV and dE/dP is −8.3 meV per GPa.", "The gap stays direct, so the least direct gap has nearly the same slope.", "A slope of under 1 eV in the volume is within the method's error, so even its sign is unsure."]}, "run_times": {"this_property": ["r²SCAN relaxation in a fixed cell, 5 runs (8 atoms, 294 k-points): from 11 s (1 step) to 19 s (4 steps) on 4 vCPUs (Intel Xeon), summing to 74 s.", "r²SCAN single point with band energies, 3 runs (8 atoms, 72 k-points): from 11 s (bands at 26 k-points) to 13 s (bands at 43 k-points) on 4 vCPUs (Intel Xeon), summing to 36 s.", "Together these used 7.3 vCPU-minutes."]}}